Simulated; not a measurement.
{"formula": "Sr3Al2HfO8", "space_group": "P-3m1", "property": "effective masses", "method": {"name": "r²SCAN without spin–orbit coupling or phonons, as the bare bands' conductivity masses, averaged over each edge's carriers at 300 K", "program": "The DFT code and BoltzTraP2 26.3.1", "known_error": "We have no test on bands as narrow as its holes', whose masses depend strongly on the functional, and whose real carriers often hop as small polarons, while in our tests the electrons' masses of 12 semiconductors were 8% off HSE06's."}, "notes": ["A carrier's mass is the harmonic mean over directions.", "The distance to the next band is the least at one k-point, among the states within 0.1 eV of the edge.", "The remaining notes are on the crystal's structure and ground state.", "The gap in r²SCAN is typically 20 to 30% too narrow, by our tests."], "values": {"electron_mass_mₑ": 0.47, "electron_masses_by_direction_mₑ": {"in the ab plane": 0.45, "along c": 0.54}, "electron_density_of_states_mass_mₑ": 0.47, "effective_density_of_conduction_states_at_300_K_per_cm3": 8e+18, "conduction_bottom_at": "Γ", "distance_to_the_next_conduction_band_eV": 0.6, "hole_mass_mₑ": 5.7, "hole_masses_by_direction_mₑ": {"in the ab plane": 4.6, "along c": 11}, "hole_density_of_states_mass_mₑ": 7.6, "effective_density_of_valence_states_at_300_K_per_cm3": 5.3e+20, "valence_top_at": "K", "distance_to_the_next_valence_band_eV": 0.0}, "structure": {"cell": {"a": 5.619, "c": 7.082}, "sites": [["Sr", "1a", 0, 0, 0], ["Sr", "2d", "1/3", "2/3", 0.3427], ["Al", "2d", "1/3", "2/3", 0.7868], ["Hf", "1b", 0, 0, 0.5], ["O", "2d", "1/3", "2/3", 0.0256], ["O", "6i", 0.1695, 0.8305, 0.6754]], "relaxed_in": "r²SCAN", "starting_structure": "a calculated one from the Alexandria database"}, "ground_state": {"method": "r²SCAN", "program": "dft", "energy_above_hull_meV_per_atom": 68, "magnetic_order": "none"}, "run_times": {"this_property": ["r²SCAN single point with band energies, 3 runs (14 atoms, 4×4×4 k-mesh): from 10 s (bands at 18 k-points) to 13 s (bands at 53 k-points) on 4 vCPUs (AMD EPYC), summing to 34 s.", "r²SCAN single point with band energies, 3 runs (14 atoms, 4×4×4 k-mesh): from 8 s (bands at 201 k-points) to 13 s (bands at 320 k-points) on 16 vCPUs (AMD EPYC), summing to 32 s.", "BoltzTraP2, band interpolation and Boltzmann transport (14 atoms, 4 bands, 270 irreducible k-points): 12 s on 4 vCPUs (AMD EPYC).", "Together these used 12 vCPU-minutes."]}}